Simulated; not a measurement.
{"material": "amorphous Ge₃₅Sn₁₅Te₃₅Se₁₅", "nominal_atomic_percent": {"Ge": 35.0, "Se": 15.0, "Sn": 15.0, "Te": 35.0}, "how_its_cells_were_made": "A learned potential (a NEP) cooled 6 melts of about 100 atoms (starting temperature 1200 K) at 0.7 to 2.1 K/ps, under 0.3 GPa, and another, PET-MAD, annealed them. VASP, in r²SCAN+rVV10 without spin, then relaxed each glass's atoms and volume at 0 K. The melts were cooled under a load, which was chosen to bring six trial glasses near their measured densities. So fast a quench leaves more disorder than a real glass has, and the composition may really crystallise or unmix.", "cell": "Number 1 of 6. One cell's values scatter about the glass's.", "atoms_in_the_cell": {"Ge": 35, "Se": 15, "Sn": 15, "Te": 35}, "structure": {"method": "A learned potential's quench, last relaxed in r²SCAN+rVV10 by our DFT code.", "cubic_cell_side_angstrom": 14.364, "positions_angstrom": {"Ge": [[11.54, 7.61, 8.12], [2.93, 1.53, 9.95], [2.06, 0.88, 3.91], [12.84, 11.89, 1.64], [2.4, 5.03, 10.81], [2.71, 4.28, 6.21], [2.6, 8.04, 0.07], [3.28, 9.33, 10.91], [1.94, 10.28, 13.71], [8.81, 7.94, 11.4], [0.37, 6.47, 3.26], [0.7, 6.08, 6.87], [12.62, 1.17, 4.48], [12.56, 9.13, 9.83], [13.85, 1.57, 0.48], [4.84, 0.71, 8.34], [3.22, 0.19, 0.0], [1.09, 14.25, 10.86], [6.0, 13.19, 6.57], [11.29, 3.08, 3.72], [1.28, 9.57, 7.06], [5.23, 11.02, 1.2], [12.0, 1.74, 11.96], [5.05, 4.25, 3.53], [7.42, 1.01, 11.03], [9.78, 11.29, 6.81], [11.05, 5.15, 5.12], [7.73, 11.95, 10.32], [0.98, 11.23, 1.39], [1.49, 12.4, 9.21], [13.93, 8.19, 11.82], [12.61, 5.56, 7.1], [8.66, 9.01, 3.19], [8.76, 11.23, 4.42], [10.11, 4.66, 0.94]], "Se": [[8.04, 0.02, 5.97], [12.63, 10.26, 3.46], [9.75, 6.53, 9.49], [11.92, 0.06, 6.42], [3.43, 11.01, 9.06], [13.98, 8.1, 5.98], [11.84, 3.64, 8.24], [9.21, 13.95, 9.99], [4.21, 6.85, 13.1], [1.82, 3.46, 9.03], [0.62, 10.42, 11.72], [1.94, 10.87, 5.03], [10.22, 3.15, 11.27], [10.3, 8.76, 6.36], [13.74, 14.01, 2.93]], "Sn": [[0.95, 9.21, 3.18], [7.59, 5.41, 3.64], [8.29, 2.04, 13.54], [2.84, 4.35, 13.8], [3.91, 8.07, 7.45], [11.62, 11.9, 12.87], [11.99, 5.11, 10.63], [7.91, 7.6, 7.21], [5.1, 5.52, 10.26], [6.45, 6.31, 0.25], [13.93, 1.57, 7.74], [9.25, 1.52, 7.85], [9.06, 12.08, 0.14], [7.05, 0.1, 3.12], [13.81, 12.18, 5.2]], "Te": [[5.06, 5.39, 7.29], [4.25, 11.14, 12.95], [14.04, 3.21, 12.57], [6.74, 2.67, 9.04], [8.69, 4.74, 6.25], [7.4, 5.21, 12.05], [5.47, 13.58, 10.58], [13.6, 11.14, 8.34], [10.34, 10.33, 10.57], [12.27, 9.09, 13.85], [7.79, 9.53, 0.73], [7.26, 11.0, 7.79], [2.99, 12.76, 2.16], [8.96, 2.73, 2.64], [0.61, 6.42, 0.57], [4.22, 2.36, 12.1], [4.01, 8.72, 2.14], [1.55, 7.19, 9.3], [1.85, 13.85, 7.06], [3.02, 5.94, 4.02], [6.58, 8.06, 4.56], [10.52, 6.72, 2.94], [6.8, 13.84, 0.02], [6.16, 11.74, 4.09], [5.68, 8.33, 9.82], [4.39, 2.06, 4.86], [0.81, 13.63, 13.39], [5.41, 3.64, 0.99], [12.66, 3.95, 1.68], [12.82, 14.24, 10.25], [9.77, 13.06, 2.81], [0.27, 2.82, 5.0], [1.97, 2.23, 1.54], [10.94, 0.62, 14.04], [10.61, 6.92, 13.27]]}}, "density": {"method": "The volume that VASP's r²SCAN+rVV10 gave after the learned potential's quench.", "known_error": "It was about 4% under the measured density in 32 chalcogenide glasses and films.", "g_per_cm3": 5.59}, "thermal_conductivity": {"method": "Calculated by the harmonic theory of Allen and Feldman, in r²SCAN+rVV10 without spin, by our plane-wave PAW DFT code. That relaxed the cell's atoms again at its volume, to 0.003 eV/Å, and found its force constants by perturbation theory, at 300 eV and Γ. They were interpolated to 4×4×4 wavevectors. The long-ranged forces of the Born charges are left out in this cell, where the filled and empty levels at that k-point, which may be a defect's, lie within 0.5 eV, and the levels there are smeared by 0.05 eV. A mode's diffusivity sums its couplings to the others by the heat flux, and we gave that sum's delta function a Gaussian's standard deviation of 0.33 meV, which is four spacings of the lower half of the modes. The modes have Bose–Einstein statistics, and the structure is frozen at every temperature. Anharmonicity, the long free paths of sound waves, any electrons' heat and a film's interfaces are left out.", "known_error": "It usually reads low, and it failed its check on changes. For about 35 chalcogenide glasses and films at room temperature, it gave a median of about 0.75 of the measured value, and 0.6 to 1.15 for eight in ten. Most bulk selenides read about 0.7, as did Ge₂Sb₂Te₅, the best-measured film, while one laboratory's films and two Te-rich glasses mostly read high. It followed the changes among bulk Ge–Ga–Se glasses, but among like tellurides it did worse than assuming none. Other temperatures are unchecked, and many such glasses soften or crystallise below 600 K.", "at_300_k_w_per_m_k": 0.176, "along_x_y_and_z_at_300_k_w_per_m_k": [0.148, 0.19, 0.19], "by_temperature_w_per_m_k": {"100 K": 0.163, "150 K": 0.171, "200 K": 0.174, "250 K": 0.175, "300 K": 0.176, "400 K": 0.177, "500 K": 0.177, "600 K": 0.177}}, "notes_on_the_results": {"remarks": ["1 of the 6 melts showed Bragg peaks at first, and ended amorphous only when cooled again, faster."]}, "run_times": ["r²SCAN+rVV10 relaxation, perturbation theory and Allen–Feldman sums in our DFT code (100 atoms): 1,105 s on 16 vCPUs (AMD EPYC)."]}